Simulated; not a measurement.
{"formula": "Sr3B2S6", "space_group": "C2/c", "property": "Seebeck coefficient against doping and temperature", "of": {"carriers": "holes"}, "method": {"name": "Boltzmann equation at a constant relaxation time, on r²SCAN's bands with spin–orbit coupling", "program": "The DFT code and BoltzTraP2 26.3.1", "known_error": "In our only tests with gaps over 1 eV in r²SCAN, on three oxides and TiCoSb, whose gaps reach 2.2 eV, it fell short of all 14 measured coefficients, typically by a third. Our checks add no k-points between the lines that a note describes, so a value can occasionally be off by several times what they show, above all where many bands cross near an edge, as in a supercell."}, "notes": ["Each mass is that of one parabolic band with as many holes and the same conductivity or Seebeck coefficient.", "While one sign of carrier conducts, the coefficient depends on how the relaxation time changes with energy, and not on its length. The second set of values has scattering in proportion to the density of states, which in doped crystals missed measurements by more, nearly always falling short, and sometimes had the wrong sign.", "The highest power factor is sought among the dopings of 10¹⁷ to 10²¹ per cm³ that give the coefficient the carriers' own sign, and leave the Fermi level within 0.5 eV of the gap.", "Doping only moves the Fermi level in the static crystal's bands, which is crude at 10²¹ per cm³. Phonon drag and polarons are left out, and whether the crystal can be so doped or so heated isn't calculated.", "The remaining notes are on the crystal's structure and ground state.", "The gap in r²SCAN is typically 20 to 30% too narrow, by our tests."], "caution": "Some of these results are doubtful; see the notes after them.", "structure": {"cell": {"a": 10.241, "b": 6.646, "c": 15.512, "beta": 102.3}, "sites": [["Sr", "4e", 0, 0.0192, 0.25], ["Sr", "8f", 0.1628, 0.4862, 0.5868], ["B", "8f", 0.1386, 0.3967, 0.8649], ["S", "8f", 0.0744, 0.2027, 0.9294], ["S", "8f", 0.111, 0.3416, 0.3923], ["S", "8f", 0.2218, 0.3069, 0.7801]], "relaxed_in": "r²SCAN", "starting_structure": "a measured one from the Crystallography Open Database"}, "values": {"net_doping_per_cm3": [1e+18, 1e+19, 1e+20, 1e+21], "seebeck_coefficient_microvolt_per_K": {"300 K": [646, 448, 250, 63], "600 K": [704, 505, 307, 113], "900 K": [735, 536, 338, 140]}, "seebeck_coefficient_with_scattering_by_density_of_states_microvolt_per_K": {"300 K": [634, 436, 241, 56], "600 K": [695, 496, 298, 105], "900 K": [729, 530, 332, 137]}, "seebeck_coefficient_by_axis_microvolt_per_K": {"best conducting": {"300 K": [640, 441, 243, 49], "600 K": [689, 491, 292, null], "900 K": [715, 517, 318, 160]}, "second": {"300 K": [658, 460, 262, 79], "600 K": [722, 523, 325, null], "900 K": [755, 557, 358, 116]}, "third": {"300 K": [null, null, null, null], "600 K": [null, null, null, null], "900 K": [null, null, null, null]}}, "conductivity_over_relaxation_time_1e18_per_ohm_m_s": {"300 K": [0.02, 0.2, 1.9, 17], "600 K": [0.018, 0.18, 1.8, 16], "900 K": [0.016, 0.16, 1.6, 15]}, "conductivity_over_relaxation_time_by_axis_1e18_per_ohm_m_s": {"best conducting": {"300 K": [0.036, 0.36, 3.5, 27], "600 K": [0.03, 0.3, 2.9, 24], "900 K": [0.025, 0.25, 2.5, 24]}, "second": {"300 K": [0.023, 0.23, 2.3, 24], "600 K": [0.024, 0.24, 2.4, 24], "900 K": [0.024, 0.24, 2.4, 21]}, "third": {"300 K": [null, null, null, null], "600 K": [null, null, null, null], "900 K": [null, null, null, null]}}, "fermi_level_below_the_valence_band_top_eV": {"300 K": [-0.14, -0.08, -0.01, 0.1], "600 K": [-0.32, -0.2, -0.07, 0.09], "900 K": [-0.51, -0.33, -0.15, 0.07]}, "conductivity_mass_in_electron_masses": {"300 K": [1.4, 1.4, 1.4, 1.6], "600 K": [1.6, 1.6, 1.6, 1.7], "900 K": [1.7, 1.7, 1.7, 1.9]}, "seebeck_mass_in_electron_masses": {"300 K": [3.3, 3.3, 3.2, 2.1], "600 K": [2.5, 2.5, 2.5, 2.1], "900 K": [2.2, 2.2, 2.1, 1.8]}, "highest_power_factor_over_relaxation_time_1e10_W_per_m_K2_s": {"300 K": 14, "600 K": 24, "900 K": 31}, "doping_at_that_power_factor_per_cm3": {"300 K": 3e+20, "600 K": 4e+20, "900 K": 6e+20}, "seebeck_coefficient_at_that_power_factor_microvolt_per_K": {"300 K": 172, "600 K": 178, "900 K": 182}, "gap_of_these_bands_eV": 2.66}, "ground_state": {"method": "r²SCAN", "program": "dft", "energy_above_hull_meV_per_atom": 0, "magnetic_order": "none"}, "notes_on_the_results": {"notes": ["The bands have a gap of 2.66 eV, against a gap of 2.66 eV without spin–orbit coupling.", "The sums count the calculated bands' states within 1.2 eV of the band edges, with BoltzTraP2's limit on the Fermi function's argument (fd._FD_XMAX) set to 60. For the second set, our script finds the mean squared velocity at each energy in bins of 0.005 meV, on up to eight randomly shifted k-meshes.", "BoltzTraP2 interpolated the bands from 1,073 k-points that symmetry leaves distinct, and misses further points near the edges by about 1 meV. The crystal's lattice planes lie up to 15.2 Å apart, so each k-point near a band edge was put on a line of 16 across the zone, at right angles to those planes. As a check, the sums were repeated with lines of half as many, and with a Fourier series that is smoother from one line to the next, each time with other random shifts. That changes the given tables of Seebeck coefficients and conductivities by 5% or less, with a coefficient's size taken as at least 86 μV/K and at most 500. Any that it changes by over 5%, or doesn't give, is null, as is an axis's coefficient wherever its conductivity is. So is any mass or power factor that rests on one, or itself changes by over 10%, or whose best doping isn't settled.", "The values without an axis are for grains of all orientations side by side. In so low a symmetry the axes are the conductivity's principal ones, which are found anew at each doping and temperature. It can conduct under 5% as well along the third as it does at best, so the coefficient there is of little use."]}, "run_times": {"this_property": ["r²SCAN+SOC single point with band energies, 7 runs (22 atoms, 24 k-points): from 33 s (bands at 25 k-points) to 8.8 min (bands at 204 k-points) on 16 vCPUs, summing to 31 min.", "BoltzTraP2, band interpolation and Boltzmann transport, 3 runs (22 atoms, 16 bands): from 19 s (541 irreducible k-points) to 43 s (1,073 irreducible k-points) on 4 vCPUs (Intel Xeon), summing to 1.7 min.", "Together these used 8.2 vCPU-hours."]}}